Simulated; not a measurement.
{"formula": "RbMgMoF6", "space_group": "Imma", "property": "magnetic ground state among collinear orders", "method": {"name": "r²SCAN+U (U = 2.7 eV on Mo)", "program": "dft", "known_error": "On oxides and halides with a U in our tests, it told rightly whether a magnet has a net moment or is an antiferromagnet in 158 of 184, missed measured ordered moments by 0.3 μB on average, and gave an order to 10 of 11 that really have none. Its competing phases and elements may have used any of our builds. Put on one zero, their energies agreed within 0.13 meV per atom in nine of ten, but about one magnetic run in fifty ended in another state."}, "notes": ["The moments are spins alone, and a site's is that within a sphere whose radius is about 0.4 of its atom's shortest bond. That holds only a third to three quarters of a 4d or 5d ion's spin.", "A label such as F2 counts that element's sites, in the structure's order.", "The gap in r²SCAN+U may be too narrow, but a U on Mo or W can also open a gap in a crystal that is really a metal."], "caution": "Some of these results are doubtful; see the notes after them.", "structure": {"cell": {"a": 7.36, "b": 7.525, "c": 10.538}, "sites": [["Rb", "4e", 0, 0.25, 0.5719], ["Mg", "4c", 0.25, 0.25, 0.25], ["Mo", "4a", 0, 0, 0], ["F", "4e", 0, 0.25, 0.2982], ["F", "4e", 0, 0.25, 0.9146], ["F", "16j", 0.2121, 0.0627, 0.1181]], "relaxed_in": "r²SCAN+U (U = 2.7 eV on Mo)", "starting_structure": "a calculated one from the Alexandria database"}, "values": {"magnetic_order": "ferromagnetic", "kind_of_order_is_decided_in_this_method": false, "net_moment_μB_per_formula_unit": 3.0, "magnetisation_T": 0.24, "site_moments_μB": {"Mo": 1.74, "F2": 0.04, "F3": 0.03}, "list_of_orders": [{"order": "parallel spins", "energy_meV_per_magnetic_atom": 0}, {"order": "spins opposed in none of the Mo–Mo pairs at 3.76 Å and half at 6.43 Å", "energy_meV_per_magnetic_atom": 0.0}, {"order": "spins opposed in none of the Mo–Mo pairs at 3.76 Å and all at 6.43 Å", "energy_meV_per_magnetic_atom": 0.0}, {"order": "spins opposed in half of the Mo–Mo pairs at 3.76 Å and half at 6.43 Å", "energy_meV_per_magnetic_atom": 0.2}, {"order": "spins opposed in all of the Mo–Mo pairs at 3.76 Å and none at 6.43 Å", "energy_meV_per_magnetic_atom": 0.3}]}, "ground_state": {"method": "r²SCAN+U", "program": "dft", "energy_above_hull_meV_per_atom": 0}, "notes_on_the_results": {"notes": ["By their coarse meshes of k-points, the list's energies can be several meV off.", "The lowest orders that were compared lie within 1 meV per magnetic atom of each other, so in this method the crystal would order only below about 10 K, if at all, unless other pairs of spins couple more strongly.", "The magnetic order is undecided, since the lowest states are too close to rank with confidence. One of them has opposed spins and no net moment, and the values are for another.", "This is the lowest state found from eight collinear starts. The list's distances and energies, per Mo, are from rougher runs with fewer k-points, on the structure relaxed from parallel spins. With the full k-points, and relaxed only where that promised a gain, the best other state lies within 0.1 meV per Mo of it. The gap depends on the order: in r²SCAN+U and on the same k-points, another state, with opposed spins and no net moment, has a gap that is 0.05 eV wider. In the rougher runs, an opposed order at +0.3 meV per Mo has a gap in r²SCAN+U that is 0.50 eV wider than parallel spins'. The list leaves out further states, from +0.3 up."]}}